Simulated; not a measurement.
{"material": "amorphous SiO₂/largely crystalline HfO₂ with an oxide layer of 75% Ti and 25% Tb", "family": "dipole layers between amorphous silica and largely crystalline hafnia", "design": {"dopant": "Tb", "codopant": "Ti", "share": 75}, "added_cations_1e14_per_cm2": {"Tb": 1.81, "Ti": 5.44}, "method": "Learned potentials made this structure. NEP89 quenched the two films, and PET-MAD relaxed them, and then, with every mass set to 25 u, melted the middle of the stack at 5000 K, held it at 3200 K for 4.5 ps, cooled it to 1400 K in 9 ps and then to 100 K, and relaxed it. r²SCAN in our DFT code at 500 eV (PAW, Γ point, dipole correction) then relaxed it for up to 12 steps, towards 0.12 eV/Å. Atoms tagged 0 stayed where the potentials put them, and those tagged 2 moved as one body. The undoped stacks' and crystalline oxides' values were calculated beforehand in our DFT code, with the same PAW files. A threshold shift is the vacuum step of a blank, which is the same stack with a layer of HfO₂, less this stack's. The learned potential is poor for open 4f shells, so it melted Y in place of Tb, and only the DFT relaxation tells the two apart. There Tb is trivalent, with its 4f electrons held in the core, so their levels are left out of the gap.", "check_against_measurements": "This method missed its check: for six elements, differences between mean shifts were 0.32 V off, where 0.25 was allowed and predicting no change gives 0.44. That supports a large change's direction, and not its size. The other quantities are unchecked. No measured shift was compared for Tb. Measured with Ti alone, in other stacks: about +0.25 V for 1 nm of its oxide (Maeng et al., Applied Physics Letters 96, 082905, 2010).", "limits": "There is no silicon channel, gate metal or fixed charge, and the layer was put at the interface by hand. The potentials have no explicit long-range electrostatics. PET-MAD's energies favour large dipoles more than r²SCAN's do, so it probably exaggerates differences between layers. The slab's free faces can set its gap. The melt's height is fixed by an assumed volume for each oxide, which the added thickness mostly repeats.", "note": "This is one small glass. Its step scatters from glass to glass by 0.6 to 1.2 V, depending on the layer, so only the mean of many is a prediction. A state's shares are as our DFT code divides it among the atoms, and another division would give other shares.", "caution": "Some of these results are doubtful; see the notes after them.", "zero_of_the_shifts": "The blank only adds HfO₂ to HfO₂, which should shift nothing, yet its vacuum step lies 0.26 ± 0.05 V from that of the stack with no layer, for an unknown cause. So the zero of these shifts is unsure by about that much, and those from the blank were mostly more negative than the measured ones. This layer's mean shift is negative from the blank and positive from the stack with no layer, so the calculation doesn't show which way it moves a threshold.", "threshold_shift_of_all_cells_V": {"mean": -0.127, "standard_error": 0.06, "cells": 128, "mean_from_the_stack_with_no_layer": 0.138}, "r2SCAN": {"vacuum_step_hafnia_less_silica_eV": -1.59, "slab_gap_eV": 2.603, "highest_filled_state_shares": {"O": 0.94, "Si": 0.0, "Hf": 0.06, "Ti": 0.0, "Tb": 0.0}, "lowest_empty_state_shares": {"O": 0.22, "Si": 0.01, "Hf": 0.01, "Ti": 0.77, "Tb": 0.0}, "threshold_shift_V": -0.071, "largest_force_left_eV_per_angstrom": 0.134, "dopants": {"Tb": {"effective_coordination_number": 5.16, "oxygen_bond_angstrom": 2.25, "share_of_its_oxygens_on_Si": 0.27, "share_of_its_oxygens_on_Hf": 0.73}, "Ti": {"effective_coordination_number": 4.72, "oxygen_bond_angstrom": 1.896, "share_of_its_oxygens_on_Si": 0.32, "share_of_its_oxygens_on_Hf": 0.64}}, "Si_O_Si_bridges": 41, "oxygens_on_one_Si": 14, "O_O_bonds": 0}, "structure_from_the_learned_potentials": {"cell_angstrom": [10.5, 10.5, 29.0], "elements": "O O O O O O Si O O O O Si O Si O O O O O O Si Si O O O Si O O Si Si O O Si O O O Si Si O O O Si O Si O Si O O O O O Si Si Si O O Si Si O Si O Si O Si O O O Si O O O Si O Hf Hf O O Hf O Hf Hf O O Hf O O Hf O O O O O Hf Hf Hf O O O O O O Hf O Hf O O O Hf O Hf O Hf Hf Hf O O Hf O O O O O O Hf O O O O O O O O Hf O O O Hf Hf O O Hf Hf O O O O O O O O O O Ti O Ti O Ti Ti O Tb O O Ti O O Tb Ti", "tags": "01110010100100101010101110010100001011001011010001100111001001001101110112221122112222222111111122212222122211122111112121111222112112212122211111111111111111111111111", "positions_angstrom": [[5.513, 0.102, 5.554], [9.55, 0.575, 9.705], [7.326, 1.932, 14.871], [6.182, 7.168, 10.517], [1.048, 9.253, 6.317], [4.401, 6.578, 8.442], [4.328, 3.274, 9.643], [0.268, 1.223, 5.512], [6.106, 3.605, 12.924], [9.171, 1.807, 7.499], [7.974, 6.078, 5.384], [4.818, 4.497, 12.366], [6.774, 4.021, 6.363], [9.333, 6.546, 8.126], [8.361, 0.939, 11.967], [2.059, 8.61, 8.631], [8.867, 8.967, 11.044], [5.366, 3.629, 8.444], [9.47, 6.813, 9.679], [2.837, 3.448, 9.004], [5.058, 7.689, 9.426], [8.251, 4.642, 6.163], [1.658, 5.906, 13.105], [9.925, 6.617, 12.077], [3.569, 3.958, 13.26], [6.03, 10.327, 8.568], [4.247, 4.987, 6.4], [6.834, 0.037, 9.99], [10.263, 1.562, 8.651], [2.339, 8.88, 10.189], [8.074, 7.434, 7.571], [4.642, 2.486, 6.145], [9.298, 1.867, 5.879], [9.106, 3.44, 5.441], [9.498, 6.418, 15.71], [2.879, 0.58, 6.053], [2.923, 10.408, 16.321], [0.424, 5.329, 12.197], [4.71, 0.629, 8.027], [7.489, 8.835, 5.458], [4.277, 1.867, 10.516], [4.408, 0.924, 6.437], [0.996, 8.278, 10.891], [2.993, 1.304, 11.395], [7.22, 0.104, 7.514], [1.96, 7.042, 14.207], [5.75, 8.758, 8.331], [9.016, 5.047, 7.552], [2.831, 7.26, 6.497], [1.785, 2.375, 11.177], [2.524, 10.38, 10.79], [1.318, 0.357, 6.433], [1.547, 7.996, 7.223], [1.512, 3.49, 10.023], [0.748, 8.171, 14.257], [1.14, 4.883, 10.769], [7.268, 7.373, 6.138], [4.265, 6.544, 6.82], [2.146, 1.217, 15.759], [5.257, 3.793, 6.832], [1.049, 0.831, 7.97], [6.083, 7.216, 12.157], [5.643, 7.14, 6.178], [7.098, 10.354, 5.902], [4.624, 4.378, 10.784], [3.828, 8.229, 10.366], [0.276, 7.023, 7.506], [8.36, 0.0, 10.671], [3.398, 7.7, 14.224], [0.2, 2.997, 9.235], [8.124, 0.929, 5.24], [9.942, 7.749, 10.92], [5.408, 2.11, 19.375], [0.421, 1.91, 23.329], [0.421, 7.164, 23.327], [5.674, 3.063, 23.75], [0.069, 2.01, 17.756], [5.824, 3.839, 18.379], [9.175, 8.314, 23.752], [9.172, 9.749, 22.223], [2.074, 8.732, 18.568], [1.871, 9.164, 16.448], [2.166, 8.312, 23.753], [7.421, 7.166, 23.332], [7.42, 0.66, 21.742], [3.92, 0.66, 21.74], [2.171, 4.498, 22.23], [5.672, 8.314, 23.76], [9.172, 5.872, 23.7], [5.818, 4.716, 20.127], [0.337, 9.955, 18.528], [2.172, 4.83, 20.112], [7.54, 6.299, 19.673], [8.044, 0.195, 15.902], [7.287, 0.934, 19.489], [5.97, 7.475, 15.913], [7.424, 3.386, 21.936], [3.921, 5.911, 21.745], [0.424, 5.903, 21.748], [6.988, 9.616, 14.818], [0.423, 3.377, 21.938], [3.92, 7.162, 23.332], [5.668, 0.622, 23.697], [2.17, 9.747, 22.222], [5.645, 10.105, 19.967], [0.421, 8.627, 21.929], [2.174, 5.87, 23.702], [5.673, 4.503, 22.226], [5.717, 7.17, 19.715], [3.771, 0.965, 19.707], [4.259, 10.176, 15.487], [5.671, 9.751, 22.228], [9.175, 4.501, 22.229], [9.101, 3.519, 18.314], [0.284, 4.866, 17.859], [9.258, 4.742, 20.031], [0.426, 1.059, 19.666], [3.457, 10.476, 17.891], [2.169, 3.059, 23.758], [9.111, 2.056, 19.794], [3.922, 3.385, 21.941], [0.407, 7.529, 17.963], [7.754, 7.774, 18.178], [3.872, 6.134, 19.555], [4.218, 4.866, 18.032], [9.17, 0.62, 23.696], [3.922, 8.634, 21.943], [0.42, 0.653, 21.744], [2.146, 2.032, 19.606], [9.382, 7.327, 19.977], [7.42, 5.912, 21.748], [2.087, 7.29, 19.953], [5.119, 8.7, 14.519], [9.172, 3.062, 23.755], [5.669, 5.872, 23.7], [7.427, 2.45, 17.916], [7.422, 1.916, 23.325], [0.562, 5.981, 19.644], [7.42, 8.634, 21.941], [2.17, 0.617, 23.694], [3.92, 1.912, 23.326], [7.504, 6.495, 15.159], [7.536, 4.996, 18.111], [6.776, 4.702, 15.426], [3.752, 7.694, 18.134], [5.548, 8.659, 12.601], [5.026, 6.057, 12.629], [7.238, 10.393, 17.729], [9.575, 3.58, 16.036], [10.109, 4.107, 12.849], [2.289, 9.992, 20.16], [4.491, 2.705, 15.439], [0.243, 8.07, 15.996], [1.603, 6.341, 15.685], [0.403, 2.11, 15.997], [8.824, 9.952, 19.998], [0.301, 5.025, 16.06], [3.012, 2.639, 14.375], [1.452, 3.532, 15.211], [8.92, 2.387, 13.308], [3.19, 1.328, 13.026], [7.301, 6.864, 13.238], [9.306, 8.668, 18.689], [9.805, 1.092, 14.973], [9.375, 9.16, 16.416], [5.713, 8.661, 18.123], [6.091, 3.206, 14.72]]}, "structure_after_r2SCAN": {"cell_angstrom": [10.5, 10.5, 29.0], "elements": "O O O O O O Si O O O O Si O Si O O O O O O Si Si O O O Si O O Si Si O O Si O O O Si Si O O O Si O Si O Si O O O O O Si Si Si O O Si Si O Si O Si O Si O O O Si O O O Si O Hf Hf O O Hf O Hf Hf O O Hf O O Hf O O O O O Hf Hf Hf O O O O O O Hf O Hf O O O Hf O Hf O Hf Hf Hf O O Hf O O O O O O Hf O O O O O O O O Hf O O O Hf Hf O O Hf Hf O O O O O O O O O O Ti O Ti O Ti Ti O Tb O O Ti O O Tb Ti", "tags": "01110010100100101010101110010100001011001011010001100111001001001101110112221122112222222111111122212222122211122111112121111222112112212122211111111111111111111111111", "positions_angstrom": [[5.513, 0.102, 5.554], [9.549, 0.586, 9.709], [7.032, 2.147, 14.727], [6.25, 7.169, 10.496], [1.048, 9.253, 6.317], [4.401, 6.578, 8.442], [4.324, 3.273, 9.627], [0.268, 1.223, 5.512], [6.4, 3.878, 12.776], [9.171, 1.807, 7.499], [7.974, 6.078, 5.384], [5.009, 4.617, 12.27], [6.774, 4.021, 6.363], [9.333, 6.546, 8.126], [8.265, 1.028, 11.915], [2.059, 8.61, 8.631], [8.871, 9.015, 11.075], [5.366, 3.629, 8.444], [9.459, 6.87, 9.668], [2.837, 3.448, 9.004], [5.084, 7.683, 9.431], [8.251, 4.642, 6.163], [1.679, 5.925, 12.968], [9.904, 6.64, 12.037], [4.034, 3.954, 13.404], [6.03, 10.327, 8.568], [4.247, 4.987, 6.4], [6.826, 0.045, 9.979], [10.263, 1.562, 8.651], [2.357, 8.889, 10.184], [8.074, 7.434, 7.571], [4.642, 2.486, 6.145], [9.298, 1.867, 5.879], [9.106, 3.44, 5.441], [9.392, 6.639, 15.501], [2.879, 0.58, 6.053], [2.77, 10.583, 15.978], [0.424, 5.364, 12.075], [4.71, 0.629, 8.027], [7.489, 8.835, 5.458], [4.292, 1.872, 10.494], [4.408, 0.924, 6.437], [1.008, 8.297, 10.888], [2.99, 1.337, 11.359], [7.22, 0.104, 7.514], [1.902, 7.188, 13.956], [5.75, 8.758, 8.331], [9.016, 5.047, 7.552], [2.831, 7.26, 6.497], [1.796, 2.423, 11.148], [2.536, 10.397, 10.783], [1.318, 0.357, 6.433], [1.547, 7.996, 7.223], [1.504, 3.514, 9.982], [0.672, 8.292, 13.924], [1.147, 4.944, 10.648], [7.268, 7.373, 6.138], [4.265, 6.544, 6.82], [1.917, 1.359, 15.429], [5.257, 3.793, 6.832], [1.049, 0.831, 7.97], [6.15, 7.282, 12.156], [5.643, 7.14, 6.178], [7.098, 10.354, 5.902], [4.616, 4.386, 10.755], [3.846, 8.236, 10.359], [0.276, 7.023, 7.506], [8.342, 0.036, 10.671], [3.325, 7.855, 13.916], [0.189, 3.005, 9.216], [8.124, 0.929, 5.24], [9.943, 7.801, 10.91], [5.223, 2.478, 18.912], [0.28, 2.272, 22.95], [0.28, 7.527, 22.948], [5.533, 3.426, 23.372], [-0.132, 2.271, 17.38], [5.663, 4.189, 17.873], [9.034, 8.677, 23.373], [9.031, 10.112, 21.845], [1.909, 9.042, 18.244], [1.734, 9.345, 16.119], [2.025, 8.675, 23.375], [7.28, 7.529, 22.954], [7.28, 1.023, 21.364], [3.779, 1.023, 21.362], [2.03, 4.861, 21.852], [5.531, 8.676, 23.381], [9.031, 6.235, 23.322], [5.798, 5.039, 19.665], [0.18, 10.258, 18.155], [2.022, 5.185, 19.742], [7.396, 6.617, 19.278], [7.932, 0.461, 15.618], [7.157, 1.322, 19.177], [5.716, 7.636, 15.831], [7.284, 3.749, 21.557], [3.78, 6.274, 21.367], [0.283, 6.266, 21.369], [6.791, 9.808, 14.746], [0.282, 3.74, 21.56], [3.78, 7.525, 22.953], [5.527, 0.985, 23.319], [2.029, 10.11, 21.843], [5.508, 10.494, 19.618], [0.28, 8.99, 21.55], [2.033, 6.233, 23.323], [5.532, 4.866, 21.848], [5.604, 7.529, 19.359], [3.627, 1.328, 19.312], [4.101, 10.311, 15.163], [5.53, 10.114, 21.849], [9.034, 4.864, 21.851], [8.988, 3.822, 17.976], [0.19, 5.113, 17.558], [9.068, 5.102, 19.646], [0.304, 1.362, 19.295], [3.291, 10.763, 17.536], [2.028, 3.422, 23.38], [9.015, 2.407, 19.478], [3.781, 3.748, 21.562], [0.243, 7.819, 17.644], [7.63, 8.024, 17.69], [3.724, 6.482, 19.187], [4.042, 5.228, 17.682], [9.029, 0.982, 23.317], [3.781, 8.997, 21.564], [0.28, 1.016, 21.365], [1.993, 2.376, 19.196], [9.19, 7.698, 19.61], [7.279, 6.275, 21.369], [1.923, 7.634, 19.637], [5.046, 8.805, 14.314], [9.031, 3.424, 23.377], [5.528, 6.234, 23.321], [7.31, 2.803, 17.629], [7.281, 2.279, 22.946], [0.405, 6.33, 19.284], [7.279, 8.997, 21.562], [2.029, 0.98, 23.316], [3.779, 2.275, 22.948], [7.278, 6.522, 15.472], [7.463, 5.416, 17.572], [6.199, 4.78, 15.532], [3.607, 8.04, 17.834], [5.662, 8.775, 12.448], [4.984, 6.186, 12.499], [7.272, 10.692, 17.495], [9.417, 3.887, 15.677], [10.126, 4.126, 12.692], [2.114, 10.363, 19.79], [4.287, 2.669, 15.532], [0.098, 8.275, 15.654], [1.523, 6.581, 15.464], [0.2, 2.386, 15.624], [8.712, 10.303, 19.663], [0.218, 5.275, 15.773], [2.922, 2.715, 14.338], [1.416, 3.75, 14.986], [8.501, 2.756, 13.034], [3.2, 1.444, 12.977], [7.149, 6.894, 13.467], [9.133, 9.035, 18.303], [9.577, 1.407, 14.627], [9.294, 9.439, 16.068], [5.577, 9.032, 17.786], [5.723, 3.354, 14.567]]}, "notes_on_the_results": {"known_limit": "Where our DFT code holds a lanthanide's 4f shell in the core, it uses pslibrary's PAW files with an added f projector. That projector was set by agreement with VASP, so a repeat in VASP isn't wholly independent. "}, "run_times": ["melt and quench of 2 cells with the learned potential PET-MAD, 64 runs (167 atoms): 2,082 to 5,155 s each on 4 vCPUs (AMD EPYC, Intel Xeon).", "r²SCAN relaxation in our DFT code, 128 runs (167 atoms): 120 to 1,335 s each on 16 vCPUs (AMD EPYC, Intel Xeon).", "HSE06 single point in our DFT code, 4 runs (167 atoms): 457 to 1,070 s each on 16 vCPUs (AMD EPYC, Intel Xeon)."]}